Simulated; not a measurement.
{"formula": "RbLiBr2", "space_group": "Cmcm", "property": "surface energy and band edges", "of": {"face": "(0 0 1)", "termination": "half a plane of Br, with RbLiBr at 1.88 Å beneath it as cut"}, "method": {"name": "r²SCAN+rVV10 on a slab, with HSE06 for the band edges that are marked so", "program": "dft", "known_error": "In our tests on ten faces, ionisation energies were on average 0.4 eV off in HSE06 and 0.8 in r²SCAN, and up to 1.1 and 1.7 too low (MgO), and seven faces' affinities 0.3 and 0.4 eV off on average, and up to 0.9 and 1.2; the surface energy is untested."}, "notes": ["The band edges are the crystal's own, and leave out the face's states in the gap.", "The cut leaves half of one plane on each side, and a face that ends in a whole plane can have very different values.", "The cut breaks 12.3 Rb–Br (3.44 to 3.90 Å) and 3.1 Li–Br (2.49 Å) bonds per nm², for the two new faces together.", "The slab is bare and stoichiometric. A learned potential (PET-OMat) chose its cut and starting positions, from which r²SCAN+rVV10 relaxed it, with its middle held. A reconstruction may have been missed.", "The remaining notes are on the crystal's structure and ground state.", "The gap of a halide in r²SCAN+rVV10 is typically 25 to 35% too narrow, by our tests."], "values": {"surface_energy_J_per_m2": 0.31, "ionisation_energy_eV": 7.39, "electron_affinity_eV": 2.42, "ionisation_energy_hse06_eV": 7.85, "electron_affinity_hse06_eV": 2.28, "gap_at_face_eV": 4.37, "filled_surface_states_above_valence_top_eV": 0.6, "tensile_surface_stress_averaged_over_directions_N_per_m": -0.1, "outer_atoms_move_out_from_slab_middle_A": {"Br": 0.0}}, "structure": {"cell": {"a": 4.334, "b": 15.041, "c": 7.524}, "sites": [["Rb", "4c", 0, 0.3733, 0.25], ["Li", "4c", 0, 0.1083, 0.25], ["Br", "4a", 0, 0, 0], ["Br", "4c", 0, 0.6962, 0.25]], "relaxed_in": "r²SCAN+rVV10", "starting_structure": "a measured one from the Crystallography Open Database", "slab": {"atoms": 48, "thickness_A": 22.6, "surface_cell": {"a": 7.83, "b": 8.67, "gamma": 73.9}}}, "ground_state": {"method": "r²SCAN+rVV10", "program": "dft", "energy_above_hull_meV_per_atom": 1, "magnetic_order": "none"}, "notes_on_the_results": {"notes": ["Another cut of this face gives 0.28 J/m²."]}, "run_times": {"this_property": ["The learned potential PET-OMat, first guess at the structure, which DFT may not use (8 atoms): 11 s on 4 vCPUs (AMD EPYC).", "The learned potential PET-OMat, screening and relaxations of candidate slabs, 3 runs (at most 128 atoms): from 68 s (1 face) to 4.2 min (14 faces) on 16 vCPUs, summing to 6.6 min.", "r²SCAN+rVV10 relaxation in a fixed cell, 8 runs (cell with vacuum): from 13 s (32 atoms, 6 k-points, 5 steps) to 76 s (48 atoms, 8 k-points, 7 steps) on 16 vCPUs, summing to 4.1 min.", "r²SCAN+rVV10 single point, 9 runs (cell with vacuum): from 10 s (32 atoms, 9 k-points) to 36 s (48 atoms, 9 k-points) on 16 vCPUs, summing to 2.7 min.", "r²SCAN+rVV10 single point, 7 runs: from 7 s (8 atoms, 72 k-points) to 26 s (32 atoms, 4 k-points, cell with vacuum) on 4 vCPUs (AMD EPYC), summing to 1.9 min.", "r²SCAN+rVV10 single point with band energies, 4 runs (cell with vacuum): from 38 s (48 atoms, 9 k-points, bands at 14 k-points) to 66 s (48 atoms, 9 k-points, bands at 20 k-points) on 16 vCPUs, summing to 3.4 min.", "r²SCAN+rVV10 single point with band energies, 2 runs (8 atoms, bands at 1 k-point): 6 s (36 k-points) and 6 s (45 k-points) on 4 vCPUs (AMD EPYC).", "HSE06 single point, 5 runs: from 7 s (8 atoms, 36 k-points) to 34 s (32 atoms, 4 k-points, cell with vacuum) on 16 vCPUs (AMD EPYC), summing to 2.2 min.", "Together these used 5.2 vCPU-hours.", "These runs were for 4 cuts of its faces together."]}}